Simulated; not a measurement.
{"material": "amorphous SiO₂/largely crystalline HfO₂ with an oxide layer of Gd", "family": "dipole layers between amorphous silica and largely crystalline hafnia", "design": {"dopant": "Gd", "codopant": null, "share": 50}, "added_cations_1e14_per_cm2": {"Gd": 7.26}, "method": "Learned potentials made this structure. NEP89 quenched the two films, and PET-MAD relaxed them, and then, with every mass set to 25 u, melted the middle of the stack at 5000 K, held it at 3200 K for 4.5 ps, cooled it to 1400 K in 9 ps and then to 100 K, and relaxed it. r²SCAN in VASP at 420 eV (PAW, Γ point, dipole correction) then relaxed it for up to 12 steps, towards 0.12 eV/Å. Atoms tagged 0 stayed where the potentials put them, and those tagged 2 moved as one body. A threshold shift is the vacuum step of a blank, which is the same stack with a layer of HfO₂, less this stack's. The learned potential is poor for open 4f shells, so it melted Y in place of Gd, and only the DFT relaxation tells the two apart. There Gd is trivalent, with its 4f electrons held in the core, so their levels are left out of the gap. Our DFT code has no PAW file of Eu, Gd or Yb with 4f in the core, so VASP calculated these cells. The undoped ones are our DFT code's.", "check_against_measurements": "This method missed its check: for six elements, differences between mean shifts were 0.32 V off, where 0.25 was allowed and predicting no change gives 0.44. That supports a large change's direction, and not its size. The other quantities are unchecked. Measured with Gd alone, in other stacks: about −0.35 V from a cap of unknown dose, though +0.11 V without the gate's silicon overlayer (Caraveo-Frescas et al., Applied Physics Letters, 2012).", "limits": "There is no silicon channel, gate metal or fixed charge, and the layer was put at the interface by hand. The potentials have no explicit long-range electrostatics. PET-MAD's energies favour large dipoles more than r²SCAN's do, so it probably exaggerates differences between layers. The slab's free faces can set its gap. The melt's height is fixed by an assumed volume for each oxide, which the added thickness mostly repeats.", "note": "This is one small glass. Its step scatters from glass to glass by 0.6 to 1.2 V, depending on the layer, so only the mean of many is a prediction. A state's shares are of its weight inside VASP's PAW spheres, and another division would give other shares.", "zero_of_the_shifts": "The blank only adds HfO₂ to HfO₂, which should shift nothing, yet its vacuum step lies 0.26 ± 0.05 V from that of the stack with no layer, for an unknown cause. So the zero of these shifts is unsure by about that much, and those from the blank were mostly more negative than the measured ones.", "threshold_shift_of_all_cells_V": {"mean": -0.396, "standard_error": 0.07, "cells": 127, "mean_from_the_stack_with_no_layer": -0.132}, "r2SCAN": {"vacuum_step_hafnia_less_silica_eV": -1.771, "slab_gap_eV": 4.07, "highest_filled_state_shares": {"Si": 0.01, "O": 0.96, "Hf": 0.0, "Gd": 0.04}, "lowest_empty_state_shares": {"Si": 0.0, "O": 0.1, "Hf": 0.03, "Gd": 0.87}, "threshold_shift_V": -0.062, "largest_force_left_eV_per_angstrom": 0.222, "dopants": {"Gd": {"effective_coordination_number": 5.14, "oxygen_bond_angstrom": 2.289, "share_of_its_oxygens_on_Si": 0.45, "share_of_its_oxygens_on_Hf": 0.55}}, "Si_O_Si_bridges": 42, "oxygens_on_one_Si": 12, "O_O_bonds": 0}, "structure_from_the_learned_potentials": {"cell_angstrom": [10.5, 10.5, 30.0], "elements": "Si O O O O Si O Si O O O O O O O O Si O O O O Si Si O Si Si Si Si O O O O O O O O O Si O O O Si Si O O O Si O Si Si Si Si O O Si O O O O O O O Si Si O O Si Si O Si O O Hf O O O Hf O O Hf O Hf Hf Hf O O O Hf Hf Hf O O O O O O O O O O O Hf O Hf Hf O O O Hf Hf O Hf O Hf O O O O O Hf Hf O O O O O Hf O O O O Hf Hf O Hf O O O O O O O Hf Hf Gd Gd O O O O O O Gd Gd O O Gd O Gd O O Gd O Gd", "tags": "11111001100110100000000001110111011111111100100110011011011010110000000121211111112121121212121212212222112111111121222221222111221221112222122211111111111111111111", "positions_angstrom": [[0.214, 9.283, 11.075], [5.506, 3.745, 11.267], [8.279, 10.144, 13.678], [1.118, 7.968, 11.169], [4.105, 0.159, 10.66], [8.188, 0.898, 7.124], [1.486, 5.811, 5.476], [4.306, 0.305, 12.283], [0.079, 5.944, 12.27], [5.612, 6.841, 7.472], [10.018, 4.666, 8.735], [8.048, 3.25, 10.169], [10.086, 4.466, 14.276], [2.063, 1.444, 8.095], [9.212, 9.083, 10.406], [3.98, 1.221, 6.147], [5.26, 0.381, 6.718], [0.76, 6.857, 7.791], [5.217, 0.581, 8.318], [10.128, 4.132, 6.228], [8.543, 2.496, 7.451], [6.962, 6.324, 8.271], [1.515, 7.2, 6.385], [6.756, 0.891, 6.312], [4.861, 9.972, 9.426], [1.437, 6.431, 11.517], [9.352, 2.415, 10.686], [6.669, 10.171, 13.936], [9.312, 0.175, 6.15], [3.574, 9.531, 12.98], [7.671, 4.948, 12.069], [2.807, 6.213, 12.394], [3.102, 7.544, 6.598], [0.034, 9.935, 12.554], [3.814, 1.708, 12.898], [5.907, 0.094, 12.588], [6.332, 9.399, 10.019], [0.206, 3.218, 13.304], [1.258, 10.316, 10.345], [10.325, 1.771, 9.522], [6.631, 5.486, 9.63], [7.137, 5.453, 13.513], [1.259, 4.335, 6.189], [4.125, 8.691, 8.733], [1.573, 5.645, 10.091], [7.865, 5.227, 7.405], [2.407, 1.551, 6.465], [8.381, 6.532, 13.93], [9.987, 6.093, 13.767], [0.943, 5.465, 8.612], [9.067, 4.085, 7.484], [7.851, 9.152, 9.446], [7.088, 4.418, 14.734], [0.387, 9.993, 8.015], [9.406, 0.523, 12.946], [10.103, 1.726, 13.886], [1.448, 0.438, 5.769], [8.78, 1.197, 11.616], [6.435, 1.274, 19.678], [7.754, 7.709, 8.703], [10.244, 3.278, 11.749], [8.077, 10.421, 8.47], [6.908, 4.319, 10.76], [5.829, 0.823, 16.51], [0.643, 8.482, 5.832], [5.111, 9.277, 6.393], [0.287, 9.986, 6.391], [4.492, 8.036, 7.276], [2.027, 2.975, 5.732], [0.948, 0.635, 9.016], [1.867, 4.512, 7.692], [4.152, 3.812, 14.947], [8.41, 9.697, 22.986], [6.568, 0.821, 15.063], [4.529, 9.69, 24.472], [3.351, 6.135, 20.855], [10.135, 0.953, 20.404], [5.767, 9.4, 20.239], [6.476, 10.017, 17.327], [1.986, 6.178, 18.874], [6.312, 4.141, 19.144], [4.44, 7.908, 20.434], [0.575, 0.935, 24.083], [0.362, 7.856, 16.484], [7.295, 0.948, 22.703], [8.821, 0.78, 18.761], [8.805, 4.55, 18.787], [5.827, 0.943, 24.097], [7.407, 6.044, 18.991], [3.167, 6.181, 22.992], [0.64, 6.224, 20.489], [1.72, 9.683, 24.51], [8.176, 8.002, 18.9], [4.53, 6.184, 24.474], [0.86, 4.411, 18.729], [1.722, 6.18, 24.511], [5.817, 6.421, 20.178], [6.975, 6.196, 24.524], [1.725, 2.682, 24.51], [0.771, 2.663, 20.59], [4.58, 4.44, 22.509], [0.578, 7.934, 24.087], [4.576, 0.938, 22.511], [0.577, 4.433, 24.086], [1.975, 9.66, 18.829], [3.339, 9.651, 20.912], [4.532, 2.692, 24.466], [6.498, 6.254, 17.196], [7.757, 2.655, 18.708], [9.882, 7.92, 20.336], [6.292, 2.257, 17.198], [4.642, 0.773, 20.391], [8.616, 6.194, 20.829], [10.122, 4.396, 20.401], [9.822, 0.947, 22.499], [3.822, 2.704, 20.7], [9.827, 7.942, 22.504], [4.58, 7.933, 22.514], [9.78, 9.697, 24.457], [5.826, 4.443, 24.099], [8.413, 6.196, 22.992], [1.536, 6.186, 16.934], [7.298, 7.945, 22.706], [6.975, 2.694, 24.518], [6.972, 9.694, 24.516], [3.411, 0.688, 18.859], [4.68, 4.577, 20.293], [4.259, 0.872, 16.241], [2.049, 0.933, 22.695], [9.781, 6.191, 24.465], [8.688, 2.693, 20.703], [8.411, 2.697, 22.988], [3.166, 9.684, 22.993], [0.816, 0.903, 18.692], [7.368, 9.898, 19.182], [1.486, 9.595, 16.851], [9.824, 4.445, 22.503], [2.053, 7.932, 22.702], [7.297, 4.45, 22.708], [2.049, 4.432, 22.697], [3.227, 7.925, 18.835], [9.783, 2.693, 24.459], [5.828, 7.94, 24.101], [3.165, 2.685, 22.988], [3.969, 4.045, 12.737], [10.197, 0.842, 16.788], [9.335, 9.26, 16.351], [1.348, 2.529, 16.545], [3.51, 4.649, 18.688], [6.157, 8.712, 14.487], [0.573, 7.91, 18.636], [9.01, 2.687, 17.072], [5.738, 4.253, 16.325], [10.271, 4.476, 16.771], [9.286, 6.51, 16.719], [1.787, 3.303, 13.441], [2.21, 2.642, 18.75], [0.391, 7.148, 14.559], [4.186, 7.668, 13.595], [5.62, 6.063, 13.346], [8.631, 9.717, 20.869], [2.918, 2.028, 15.036], [0.644, 9.628, 20.466], [7.652, 7.89, 16.126]]}, "structure_after_r2SCAN": {"cell_angstrom": [10.5, 10.5, 30.0], "elements": "Si O O O O Si O Si O O O O O O O O Si O O O O Si Si O Si Si Si Si O O O O O O O O O Si O O O Si Si O O O Si O Si Si Si Si O O Si O O O O O O O Si Si O O Si Si O Si O O Hf O O O Hf O O Hf O Hf Hf Hf O O O Hf Hf Hf O O O O O O O O O O O Hf O Hf Hf O O O Hf Hf O Hf O Hf O O O O O Hf Hf O O O O O Hf O O O O Hf Hf O Hf O O O O O O O Hf Hf Gd Gd O O O O O O Gd Gd O O Gd O Gd O O Gd O Gd", "tags": "11111001100110100000000001110111011111111100100110011011011010110000000121211111112121121212121212212222112111111121222221222111221221112222122211111111111111111111", "positions_angstrom": [[0.174, 9.288, 11.072], [5.278, 3.659, 11.063], [8.113, 10.095, 13.541], [1.054, 7.962, 11.183], [4.008, 0.116, 10.602], [8.188, 0.898, 7.124], [1.486, 5.811, 5.476], [4.134, 0.239, 12.218], [-0.153, 5.929, 12.134], [5.612, 6.841, 7.472], [10.018, 4.666, 8.735], [7.882, 3.172, 10.023], [9.822, 4.403, 14.119], [2.063, 1.444, 8.095], [9.183, 9.066, 10.405], [3.98, 1.221, 6.147], [5.26, 0.381, 6.718], [0.76, 6.857, 7.791], [5.217, 0.581, 8.318], [10.128, 4.132, 6.228], [8.543, 2.496, 7.451], [6.962, 6.324, 8.271], [1.515, 7.2, 6.385], [6.756, 0.891, 6.312], [4.861, 9.972, 9.426], [1.276, 6.403, 11.506], [9.202, 2.362, 10.541], [6.514, 10.071, 13.836], [9.312, 0.175, 6.15], [3.435, 9.446, 12.906], [7.425, 4.694, 12.054], [2.594, 6.14, 12.433], [3.102, 7.544, 6.598], [-0.061, 9.956, 12.539], [3.541, 1.626, 12.764], [5.734, 0.146, 12.561], [6.324, 9.407, 10.03], [-0.036, 3.181, 13.161], [1.22, 10.332, 10.365], [10.273, 1.75, 9.45], [6.586, 5.481, 9.615], [6.895, 5.259, 13.47], [1.259, 4.335, 6.189], [4.125, 8.691, 8.733], [1.541, 5.636, 10.096], [7.865, 5.227, 7.405], [2.407, 1.551, 6.465], [8.097, 6.406, 13.787], [9.711, 6.019, 13.622], [0.943, 5.465, 8.612], [9.067, 4.085, 7.484], [7.837, 9.153, 9.44], [6.895, 4.26, 14.729], [0.387, 9.993, 8.015], [9.226, 0.489, 12.819], [9.843, 1.721, 13.757], [1.448, 0.438, 5.769], [8.644, 1.12, 11.453], [5.965, 0.904, 19.578], [7.754, 7.709, 8.703], [10.028, 3.264, 11.613], [8.077, 10.421, 8.47], [6.722, 4.207, 10.648], [5.445, 0.493, 16.375], [0.643, 8.482, 5.832], [5.111, 9.277, 6.393], [0.287, 9.986, 6.391], [4.492, 8.036, 7.276], [2.027, 2.975, 5.732], [0.948, 0.635, 9.016], [1.867, 4.512, 7.692], [3.833, 3.544, 14.852], [7.901, 9.331, 22.817], [6.434, 0.602, 15.077], [4.02, 9.324, 24.303], [2.838, 5.781, 20.701], [9.634, 0.599, 20.253], [5.246, 9.036, 20.036], [6.026, 9.666, 17.202], [1.507, 5.835, 18.746], [5.816, 3.81, 19.02], [3.942, 7.553, 20.287], [0.066, 0.57, 23.914], [-0.025, 7.563, 16.39], [6.786, 0.582, 22.534], [8.329, 0.442, 18.631], [8.287, 4.236, 18.649], [5.318, 0.577, 23.927], [6.898, 5.716, 18.929], [2.658, 5.815, 22.823], [0.129, 5.879, 20.358], [1.211, 9.317, 24.341], [7.708, 7.654, 18.77], [4.02, 5.819, 24.305], [0.352, 4.105, 18.588], [1.213, 5.815, 24.342], [5.298, 6.061, 20.076], [6.466, 5.831, 24.355], [1.216, 2.316, 24.341], [0.24, 2.323, 20.417], [4.07, 4.075, 22.34], [0.068, 7.568, 23.918], [4.066, 0.572, 22.342], [0.068, 4.068, 23.917], [1.516, 9.311, 18.739], [2.829, 9.296, 20.743], [4.023, 2.327, 24.296], [6.045, 5.989, 17.127], [7.258, 2.312, 18.609], [9.406, 7.58, 20.191], [5.77, 1.913, 17.157], [4.156, 0.41, 20.227], [8.114, 5.844, 20.692], [9.612, 4.069, 20.24], [9.313, 0.582, 22.33], [3.332, 2.341, 20.532], [9.318, 7.576, 22.334], [4.071, 7.567, 22.345], [9.271, 9.331, 24.288], [5.317, 4.077, 23.929], [7.904, 5.831, 22.823], [1.131, 5.891, 16.808], [6.788, 7.579, 22.537], [6.466, 2.328, 24.349], [6.463, 9.328, 24.346], [2.965, 0.318, 18.677], [4.174, 4.229, 20.145], [3.922, 0.46, 15.902], [1.54, 0.567, 22.526], [9.272, 5.825, 24.296], [8.18, 2.352, 20.563], [7.902, 2.332, 22.818], [2.656, 9.318, 22.824], [0.33, 0.522, 18.569], [6.886, 9.549, 19.059], [1.103, 9.249, 16.766], [9.315, 4.079, 22.334], [1.544, 7.566, 22.533], [6.788, 4.084, 22.539], [1.54, 4.067, 22.528], [2.752, 7.569, 18.695], [9.274, 2.327, 24.29], [5.319, 7.575, 23.932], [2.656, 2.319, 22.819], [3.737, 3.931, 12.618], [9.728, 0.53, 16.618], [8.935, 8.948, 16.273], [0.909, 2.208, 16.409], [3.024, 4.322, 18.555], [5.974, 8.589, 14.28], [0.121, 7.578, 18.534], [8.49, 2.361, 16.974], [5.392, 3.978, 16.236], [9.774, 4.161, 16.602], [8.914, 6.221, 16.537], [1.54, 3.251, 13.31], [1.718, 2.3, 18.591], [0.091, 7.071, 14.437], [3.958, 7.565, 13.617], [5.366, 5.852, 13.36], [8.124, 9.363, 20.722], [2.525, 1.781, 14.855], [0.134, 9.284, 20.356], [7.25, 7.596, 16.022]]}, "run_times": ["melt and quench of 2 cells with the learned potential PET-MAD, 64 runs (164 atoms): 2,354 to 4,982 s each on 4 vCPUs (AMD EPYC, Intel Xeon).", "r²SCAN relaxation in VASP, 128 runs (164 atoms): 1,077 to 14,718 s each on 16 vCPUs (AMD EPYC, Intel Xeon).", "HSE06 single point in VASP, 4 runs (164 atoms): 1,086 to 1,858 s each on 16 vCPUs (AMD EPYC)."]}